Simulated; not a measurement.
{"formula": "C15H19ClN2Pd", "space_group": "P-1", "property": "effective masses", "method": {"name": "r²SCAN+rVV10 without spin–orbit coupling or phonons, as the bare bands' conductivity masses, averaged over each edge's carriers at 300 K", "program": "The DFT code and BoltzTraP2 26.3.1"}, "notes": ["A carrier's mass is the harmonic mean over directions.", "The distance to the next band is the least at one k-point, among the states within 0.1 eV of the edge.", "A density-of-states mass gives the effective density of states at 300 K, and can lie under the conductivity mass where a band isn't parabolic.", "Values are capped at 50 mₑ. A heavier mass is only rough, and the interpolation's noise can make it far too light.", "Coordinates of k are in the reciprocal axes of the conventional cell.", "The remaining notes are on the crystal's structure and ground state.", "In a crystal of molecules, the gap in r²SCAN+rVV10 was typically 35 to 45% narrower than by G₀W₀ in our tests."], "structure": {"cell": {"a": 8.238, "b": 9.527, "c": 10.739, "alpha": 113.25, "beta": 104.7, "gamma": 99}, "sites": [["N", "2i", 0.0952, 0.2578, 0.3605], ["N", "2i", 0.2313, 0.7301, 0.7743], ["H", "2i", 0.0429, 0.7835, 0.0865], ["H", "2i", 0.0025, 0.7476, 0.9047], ["H", "2i", 0.0377, 0.3723, 0.786], ["H", "2i", 0.0484, 0.2776, 0.6088], ["H", "2i", 0.116, 0.1098, 0.7077], ["H", "2i", 0.1137, 0.9414, 0.0489], ["H", "2i", 0.1859, 0.9019, 0.4239], ["H", "2i", 0.2317, 0.4351, 0.7531], ["H", "2i", 0.24, 0.9696, 0.8941], ["H", "2i", 0.2882, 0.6865, 0.6982], ["H", "2i", 0.3146, 0.9363, 0.7493], ["H", "2i", 0.2965, 0.3409, 0.9482], ["H", "2i", 0.3118, 0.789, 0.2341], ["H", "2i", 0.4182, 0.2375, 0.2296], ["H", "2i", 0.358, 0.3748, 0.4686], ["H", "2i", 0.4317, 0.1492, 0.508], ["H", "2i", 0.31, 0.3596, 0.1724], ["H", "2i", 0.411, 0.283, 0.7466], ["H", "2i", 0.4772, 0.5586, 0.7001], ["Pd", "2i", 0.0125, 0.4477, 0.3353], ["C", "2i", -0.0071, -0.005, 0.3321], ["C", "2i", 0.0357, 0.8763, 0.6914], ["C", "2i", 0.0978, 0.8139, 1.015], ["C", "2i", 0.089, 0.39, 0.7068], ["C", "2i", 0.1613, 0.0019, 0.4053], ["C", "2i", 0.2133, 0.8862, 0.7816], ["C", "2i", 0.2687, 0.7751, 0.0237], ["C", "2i", 0.2579, 0.2643, 0.4307], ["C", "2i", 0.297, 0.1382, 0.4532], ["C", "2i", 0.3343, 0.7395, 0.9097], ["C", "2i", 0.3641, 0.7674, 0.1473], ["C", "2i", 0.4164, 0.3059, 0.9548], ["C", "2i", 0.4358, 0.3358, 0.201], ["C", "2i", 0.4933, 0.701, 0.9201], ["C", "2i", 0.4805, 0.2737, 0.8419], ["Cl", "2i", 0.2816, 0.6434, 0.4616]], "relaxed_in": "r²SCAN+rVV10", "starting_structure": "a measured one from the Crystallography Open Database"}, "values": {"electron_mass_mₑ": 17, "electron_masses_by_direction_mₑ": {"at 4° from b": 7.0, "at 10° from the normal to the bc plane": 38, "at 25° from [10−1]": "over 50"}, "electron_density_of_states_mass_mₑ": 10, "effective_density_of_conduction_states_at_300_K_per_cm3": 8.2e+20, "conduction_bottom_at": "near k = (0.22, −0.45, 0.54)", "distance_to_the_next_conduction_band_eV": 0.16, "hole_mass_mₑ": "over 50", "hole_masses_by_direction_mₑ": {"at 12° from [101]": "over 50", "at 20° from [110]": "over 50", "at 29° from the normal to the ac plane": "over 50"}, "hole_density_of_states_mass_mₑ": 17, "effective_density_of_valence_states_at_300_K_per_cm3": 1.7e+21, "valence_top_at": "zone-boundary point k = (0, 0, 0.5)", "distance_to_the_next_valence_band_eV": 0.67}, "ground_state": {"method": "r²SCAN+rVV10", "program": "dft", "energy_above_hull_meV_per_atom": 165, "magnetic_order": "none"}, "notes_on_the_results": {"notes": ["Electrons, whose edge lies at a point near k = (0.22, −0.45, 0.54): 7.01 mₑ at 4° from b, 38.4 at 10° from the normal to the bc plane and 78 at 25° from [10−1], with a harmonic mean of 16.5. Their density-of-states mass, with all bands and valleys, is 10.2 mₑ. At the edge's own wavevector, the next band lies 0.27 eV higher. Among the states within 0.1 eV of the edge, that vertical distance falls to about 0.16 eV.", "The valence band comes within 0.02 eV of its top at a point near k = (0.22, −0.45, 0.54) too.", "Holes, whose edge lies at the zone-boundary point k = (0, 0, 0.5): 85 mₑ at 12° from [101], 440 at 20° from [110] and 530 at 29° from the normal to the ac plane, with a harmonic mean of 190. Their band comes within 0.02 eV of that edge at a point near k = (0.22, −0.45, 0.54), where the gap counts as direct. Their density-of-states mass, with all bands and valleys, is 16.8 mₑ. At the edge's own wavevector, the next band lies 0.69 eV lower. Among the states within 0.1 eV of the edge, that vertical distance falls to about 0.67 eV.", "The remaining notes are on the crystal's structure and ground state.", "Its volume ends 7% smaller than in the measured structure from which it began. The calculation leaves out thermal and zero-point expansion."], "on_the_method": {"known_error": "We have no test on crystals of molecules or on bands as narrow as its electrons' and holes', whose masses depend strongly on the functional, and whose real carriers often hop as small polarons."}}, "run_times": {"this_property": ["r²SCAN+rVV10 single point with band energies, 5 runs (76 atoms, 18 k-points): from 22 s (bands at 1 k-point) to 3.8 min (bands at 320 k-points) on 16 vCPUs (Intel Xeon), summing to 8.0 min.", "BoltzTraP2, band interpolation and Boltzmann transport (76 atoms, 5 bands, 229 irreducible k-points): 2 s on 4 vCPUs (Intel Xeon).", "Together these used 2.1 vCPU-hours."]}}